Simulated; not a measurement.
{"formula": "Hf4CN3", "space_group": "R-3m", "property": "shifts of the vibrations at Γ with pressure", "method": {"name": "harmonic modes at Γ, from force constants by perturbation theory in r²SCAN, in cells with 2% less and more volume, with the shape and atoms relaxed", "program": "The DFT code, with our own scripts for the modes and their slopes", "known_error": "In our only test on a metal, Sb, the slope was nearly twice the measured one, while in 14 insulators without moments, half of 62 measured slopes, all under 10 cm⁻¹ per GPa, were met within 0.4."}, "notes": ["A Grüneisen parameter is −d ln ν/d ln V, and a slope is that times the frequency over the bulk modulus, both at zero pressure and 0 K.", "In our tests, two codes' Grüneisen parameters differed by up to 0.15 for lines above 170 cm⁻¹, and mostly by up to 0.4 for those from 90 to 150, and none under 90 was compared. For a line near 90 cm⁻¹ that pressure softens fast, they were −5.9 and −4.4.", "In our tests on 20 non-magnetic metals in r²SCAN, 1.5 times the k-points along each axis changed the highest line's Grüneisen parameter by 3% or less in 18, and by 10 and 14% in the other two.", "The k-points can move a metal's low modes far: in our tests a denser mesh raised one by half in one metal, and made a large imaginary one real in another.", "The values leave out spin–orbit coupling."], "caution": "Some of these results are doubtful; see the notes after them.", "values": {"highest_mode_slope_cm-1_per_GPa": 3.2, "highest_mode_gruneisen_parameter": 1.39, "least_gruneisen_parameter_of_modes_from_50_cm-1": 1.27, "modes": [{"frequency_cm-1": 91, "symmetry": "Eu", "allowed_in": "infrared", "gruneisen_parameter": 2.4, "slope_cm-1_per_GPa": 0.8, "kinetic_energy_and_motion": "Hf 97%"}, {"frequency_cm-1": 103, "symmetry": "Eg", "allowed_in": "Raman", "gruneisen_parameter": 2.1, "slope_cm-1_per_GPa": 0.8, "kinetic_energy_and_motion": "Hf 98%"}, {"frequency_cm-1": 125, "symmetry": "Eg", "allowed_in": "Raman", "gruneisen_parameter": 2.1, "slope_cm-1_per_GPa": 0.9, "kinetic_energy_and_motion": "Hf 100%"}, {"frequency_cm-1": 145, "symmetry": "A2u", "allowed_in": "infrared", "gruneisen_parameter": 1.6, "slope_cm-1_per_GPa": 0.9, "kinetic_energy_and_motion": "Hf 99%"}, {"frequency_cm-1": 156, "symmetry": "A1g", "allowed_in": "Raman", "gruneisen_parameter": 1.5, "slope_cm-1_per_GPa": 0.9, "kinetic_energy_and_motion": "Hf 99%"}, {"frequency_cm-1": 202, "symmetry": "A1g", "allowed_in": "Raman", "gruneisen_parameter": 1.43, "slope_cm-1_per_GPa": 1.1, "kinetic_energy_and_motion": "Hf 100%"}, {"frequency_cm-1": 464, "symmetry": "Eu", "allowed_in": "infrared", "gruneisen_parameter": 2.11, "slope_cm-1_per_GPa": 3.6, "kinetic_energy_and_motion": "N 94%; stretches Hf–N"}, {"frequency_cm-1": 472, "symmetry": "Eg", "allowed_in": "Raman", "gruneisen_parameter": 2.04, "slope_cm-1_per_GPa": 3.6, "kinetic_energy_and_motion": "N 98%; stretches Hf–N"}, {"frequency_cm-1": 489, "symmetry": "A2u", "allowed_in": "infrared", "gruneisen_parameter": 1.95, "slope_cm-1_per_GPa": 3.5, "kinetic_energy_and_motion": "N 88%; stretches Hf–N"}, {"frequency_cm-1": 501, "symmetry": "A1g", "allowed_in": "Raman", "gruneisen_parameter": 1.92, "slope_cm-1_per_GPa": 3.6, "kinetic_energy_and_motion": "N 99%; stretches Hf–N"}, {"frequency_cm-1": 509, "symmetry": "A2u", "allowed_in": "infrared", "gruneisen_parameter": 1.74, "slope_cm-1_per_GPa": 3.3, "kinetic_energy_and_motion": "N 94%; stretches Hf–N"}, {"frequency_cm-1": 522, "symmetry": "Eu", "allowed_in": "infrared", "gruneisen_parameter": 1.77, "slope_cm-1_per_GPa": 3.4, "kinetic_energy_and_motion": "N 98%; stretches Hf–N"}, {"frequency_cm-1": 612, "symmetry": "Eu", "allowed_in": "infrared", "gruneisen_parameter": 1.27, "slope_cm-1_per_GPa": 2.9, "kinetic_energy_and_motion": "C 97%; stretches Hf–C"}, {"frequency_cm-1": 622, "symmetry": "A2u", "allowed_in": "infrared", "gruneisen_parameter": 1.39, "slope_cm-1_per_GPa": 3.2, "kinetic_energy_and_motion": "C 88%; stretches Hf–C"}], "bulk_modulus_GPa": 270, "percent_change_of_axes_for_1_percent_of_volume": {"a": 0.33, "c": 0.34}}, "structure": {"cell": {"a": 3.223, "c": 31.563}, "sites": [["Hf", "6c", 0, 0, 0.1258], ["Hf", "6c", 0, 0, 0.3743], ["C", "3a", 0, 0, 0], ["N", "3b", 0, 0, 0.5], ["N", "6c", 0, 0, 0.2484]], "relaxed_in": "r²SCAN", "starting_structure": "a calculated one from the Materials Project"}, "ground_state": {"method": "r²SCAN", "program": "dft", "energy_above_hull_meV_per_atom": 23, "magnetic_order": "none"}, "notes_on_the_results": {"notes": ["If it's really a metal, free electrons largely hide the infrared lines.", "A separate calculation of its harmonic spectrum, by frozen waves, found no imaginary mode at its own wavevectors.", "The remaining notes are on the crystal's structure and ground state.", "Another structure of this formula, one from Alexandria in space group Pm-3m, lies 10 meV per atom below the crystal."]}, "run_times": {"this_property": ["r²SCAN relaxation in a fixed cell, 2 runs (8 atoms, 1,024 k-points): 19 s (3 steps) and 25 s (4 steps) on 4 vCPUs.", "r²SCAN relaxation in a fixed cell (8 atoms, 1,024 k-points, 4 steps): 16 s on 16 vCPUs (Intel Xeon).", "r²SCAN relaxation in a fixed cell, 2 runs (8 atoms, 1,024 k-points, 2 steps): 10 to 15 s each on 16 vCPUs (Intel Xeon).", "r²SCAN DFPT Γ-point phonons with their ground state, 3 runs (8 atoms, 1,024 k-points): 12 to 31 min each on 16 vCPUs, summing to 73 min.", "Together these used 20 vCPU-hours."]}}